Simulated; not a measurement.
{"formula": "RuIr2Te6", "space_group": "C2/m", "property": "plasma frequency and Fermi velocity", "method": {"name": "r²SCAN", "program": "The DFT code and BoltzTraP2 26.3.1", "known_error": "In our tests on 28 metals, its plasma frequencies missed the measured ones by 13% in the median and were mostly too high, most of all in the magnets Fe and FeSn, at 1.7 and 2.6 times the measured."}, "notes": ["BoltzTraP2 interpolated the bands from 1990 irreducible k-points. The sums over the Fermi surface are at 300 K, without spin–orbit coupling. The plasma frequency is Drude's, unscreened. All electrons are taken to have one mean free path λ, which isn't calculated. Correlations that make electrons heavier are left out."], "caution": "Some of these results are doubtful; see the notes after them.", "values": {"plasma_frequency_eV": 0.92, "rms_fermi_velocity_1e5_m_per_s": 2.48, "resistivity_times_mean_free_path_1e-16_ohm_m2": 152, "lowest_plasma_frequency_eV": 0.59, "highest_plasma_frequency_eV": 1.18, "resistivity_times_mean_free_path_along_best_axis_1e-16_ohm_m2": 96.3, "resistivity_times_mean_free_path_along_worst_axis_1e-16_ohm_m2": 308}, "structure": {"cell": {"a": 19.938, "b": 4.027, "c": 5.388, "beta": 91}, "sites": [["Ru", "2a", 0, 0, 0], ["Ir", "4i", 0.3409, 0, 0.4878], ["Te", "4i", 0.1191, 0, 0.7898], ["Te", "4i", 0.2157, 0, 0.2636], ["Te", "4i", 0.4573, 0, 0.7185]], "relaxed_in": "r²SCAN", "starting_structure": "a calculated one, made by putting other elements into a structure from the Materials Project or the Crystallography Open Database and relaxing it with the learned potential PET-OMat"}, "ground_state": {"method": "r²SCAN", "program": "dft", "energy_above_hull_meV_per_atom": 16, "magnetic_order": "none"}, "notes_on_the_results": {"notes": ["The plasma frequency is 1.18 eV at 16° from the normal to the bc plane, 0.90 along b and 0.59 at 16° from c, with a root mean square of 0.92. On their own k-mesh, these sums have 0.13 states per eV and atom at the Fermi level.", "The resistivity times λ is 96.3 × 10⁻¹⁶ Ω m² at 16° from the normal to the bc plane, 165 along b and 308 at 16° from c, with a harmonic mean of 152.", "In this method it has few carriers, whose number rests on a slight overlap of the bands, so these figures are only rough.", "The remaining notes are on the crystal's structure and ground state.", "The ground state's bands, in r²SCAN, touch or overlap only slightly, and that functional can close a real gap."]}, "run_times": {"this_property": ["r²SCAN single point with band energies, 8 runs (9 atoms, 200 k-points): from 11 s (bands at 112 k-points) to 33 s (bands at 995 k-points) on 16 vCPUs, summing to 2.9 min.", "BoltzTraP2, band interpolation and Boltzmann transport, 4 runs (9 atoms, 3 bands): from 2 s (112 irreducible k-points) to 23 s (1,990 irreducible k-points) on 4 vCPUs (Intel Xeon), summing to 30 s.", "Together these used 48 vCPU-minutes."]}}